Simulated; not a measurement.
{"formula": "LaAuZn3", "space_group": "Cmcm", "property": "surface energy and work function", "of": {"face": "(0 0 1)", "terminations": ["2 Zn, with LaAuZn at 1.49 Å beneath it as cut", "LaAuZn, with 2 Zn at 1.49 Å beneath it as cut"]}, "method": {"name": "r²SCAN on a slab", "program": "dft", "known_error": "In our r²SCAN tests, work functions were 0.2 eV too low on average and up to 0.7 (37 faces of 16 crystals), and five elements' mean surface energies within 21% of measurement; compounds' are untested."}, "notes": ["The surface stress is rough: in our test on one face of a metal, it went from 0.8 to 1.9 N/m with the mesh and the thickness.", "The cut breaks 18.0 La–Zn (3.25 to 3.47 Å), 12.0 Zn–Zn (2.53 to 2.99 Å), 6.0 Au–Zn (2.63 Å) and 6.0 La–Au (3.24 Å) bonds per nm², for the two new faces together.", "The slab's two sides differ, so its energy and stress are their means, and any pair of numbers is in the order of the terminations.", "The slab is bare and stoichiometric. A learned potential (PET-OMat) chose its cut and starting positions, from which r²SCAN relaxed it, with its middle held. A reconstruction may have been missed, and no other thickness was tried.", "The values leave out spin–orbit coupling."], "structure": {"cell": {"a": 6.354, "b": 10.518, "c": 5.97}, "sites": [["La", "4c", 0, 0.2682, 0.25], ["Au", "4c", 0, 0.6113, 0.25], ["Zn", "4c", 0, 0.8543, 0.25], ["Zn", "8e", 0.2125, 0, 0]], "relaxed_in": "r²SCAN", "starting_structure": "a calculated one from the Alexandria database", "slab": {"atoms": 30, "thickness_A": 17.9, "surface_cell": {"a": 6.14, "b": 6.14, "gamma": 117.7}}}, "values": {"mean_surface_energy_J_per_m2": 1.12, "work_function_eV": [4.01, 3.1], "mean_tensile_surface_stress_averaged_over_directions_N_per_m": 0.4, "outer_atoms_move_out_from_slab_middle_A": [{"Zn": -0.19}, {"La": -0.22, "Au": -0.12, "Zn": 0.0}]}, "ground_state": {"method": "r²SCAN", "program": "dft", "energy_above_hull_meV_per_atom": 11, "magnetic_order": "none"}, "notes_on_the_results": {"notes": ["Another cut of this face gives 1.1 J/m²."]}, "run_times": {"this_property": ["The learned potential PET-OMat, first guess at the structure, which DFT may not use (10 atoms): 7 s on 4 vCPUs (Intel Xeon).", "The learned potential PET-OMat, screening and relaxations of candidate slabs, 3 runs (at most 112 atoms): from 64 s (1 face) to 3.9 min (13 faces) on 16 vCPUs (AMD EPYC), summing to 6.1 min.", "r²SCAN relaxation in a fixed cell, 5 runs (cell with vacuum): from 39 s (30 atoms, 42 k-points, 4 steps) to 3.0 min (60 atoms, 24 k-points, 6 steps) on 16 vCPUs, summing to 7.1 min.", "r²SCAN single point, 9 runs: from 7 s (10 atoms, 891 k-points) to 3.4 min (60 atoms, 54 k-points, cell with vacuum) on 16 vCPUs, summing to 11 min.", "Together these used 6.4 vCPU-hours.", "These runs were for 5 cuts of its faces together."]}}